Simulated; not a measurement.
{"formula": "Ca4Pt3Ag", "space_group": "R-3m", "property": "Bader charges", "method": {"name": "r²SCAN, with Bader's analysis of the density", "program": "our DFT code", "known_error": "In our tests on over 100 crystals, our DFT code's and VASP's mean charges of an element differed by 0.01 e in the median, and by about 0.3 e at most, in perchlorates, where our DFT code's match a calculation with all the electrons."}, "notes": ["Sites are numbered by element in the order of the structure's list, and are given only where an element's atoms differ by 0.05 e or more.", "A Bader charge is not an oxidation state: in a salt it's usually smaller, and in an alloy it also counts how the atoms share the space.", "Our own script averages the atoms' charges, and gives any maximum of the density on a bond between two like atoms of a non-metal or metalloid to those atoms.", "Electrons between the atoms, as in an electride, count as an atom's unless the density has a maximum there.", "The values leave out spin–orbit coupling."], "values": {"mean_charges_e": {"Ca": 1.36, "Pt": -1.57, "Ag": -0.75}, "charges_of_unlike_sites_e": {"Pt1": -1.52, "Pt2": -1.59}, "mean_basin_volumes_Å3": {"Ca": 13.0, "Pt": 31.6, "Ag": 26.6}}, "structure": {"cell": {"a": 4.966, "c": 24.363}, "sites": [["Ca", "6c", 0, 0, 0.1211], ["Ca", "6c", 0, 0, 0.3712], ["Pt", "3a", 0, 0, 0], ["Pt", "6c", 0, 0, 0.2465], ["Ag", "3b", 0, 0, 0.5]], "relaxed_in": "r²SCAN", "starting_structure": "a calculated one from the Alexandria database"}, "ground_state": {"method": "r²SCAN", "program": "our DFT code", "energy_above_hull_meV_per_atom": 30, "magnetic_order": "none"}, "run_times": {"this_property": ["Our DFT code, r²SCAN single point with Bader charges (8 atoms, 500 k-points): 23 s on 4 vCPUs (Intel Xeon)."]}}